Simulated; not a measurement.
{"formula": "Bi2PdZrO6", "space_group": "C2", "property": "point defect", "of": {"defect": "F on O's site", "site": ["O", "4c", 0.181, 0.3901, 0.813]}, "method": {"name": "HSE06 supercell at one k-point, with the atoms held where r²SCAN left them after a search in PBEsol, and corrected for its size", "program": "VASP 6.6.1, with our DFT code for the band gap and the permittivities, and pydefect 0.10.1 for the correction"}, "notes": ["Charges from +1 to −1 were calculated, in a supercell of 60 atoms whose images lie 10.0 Å apart. There, at one mean-value k-point, away from Γ, VASP relaxed twelve defect structures with PBEsol, and then, with r²SCAN, the best at each charge that the defect held. A relaxation stops, often at its first step in the second functional, once it is predicted to gain under 4 meV more in the first or 8 meV in the second, and that gain is counted. One that runs out of steps may have up to 50 meV left. The size correction (after Kumagai and Oba) uses a static permittivity of 28 to 106 by axis. Of three sites it is on the one that is lowest at a charge of +1, by 0.23 and 0.68 eV in PBEsol. Its other charges were started only there, and on another site its levels may differ.", "Only the nearest neighbours are listed, so longer bonds may be left out.", "In such a compound of Bi and Pd, HSE06's gap may be too wide as well as too narrow, and the levels' depths err with it.", "The remaining notes are on the crystal's structure and ground state.", "In our tests on compounds of Rh, Ir, Pd, Pt or Au with oxygen or a halogen, the gap in r²SCAN was typically 30 to 50% narrower than HSE06's, which may itself be too wide."], "caution": "Some of these results are doubtful; see the notes after them.", "structure": {"cell": {"a": 10.788, "b": 5.558, "c": 5.013, "beta": 109.64}, "sites": [["Bi", "4c", 0.2418, 0, 0.7317], ["Pd", "2a", 0, 0.9525, 0], ["Zr", "2b", 0, 0.4407, 0.5], ["O", "4c", 0.0864, 0.6979, 0.3004], ["O", "4c", 0.0894, 0.1953, 0.3003], ["O", "4c", 0.181, 0.3901, 0.813]], "relaxed_in": "r²SCAN", "starting_structure": "a calculated one from the Alexandria database"}, "values": {"host_band_gap_eV": 2.62, "stable_charges": null, "transition_levels": [{"charges": "+1/0", "above_valence_band_eV": null, "below_conduction_band_eV": null}]}, "ground_state": {"method": "r²SCAN", "program": "our DFT code", "energy_above_hull_meV_per_atom": 109, "magnetic_order": "none"}, "notes_on_the_results": {"notes": ["VASP then ran HSE06 on two of the defect's structures and on the perfect cell, with the atoms held. Those are the states that were stable in r²SCAN or might become so, and the hybrid hasn't tested any other charge. The valence-band top is the perfect cell's highest level, moved by r²SCAN's step from its k-point to the true top, and the gap of 2.6 eV is HSE06's by our DFT code. These values leave out spin–orbit coupling, which narrows the ground state's gap by 0.09 eV.", "The study in r²SCAN has these doubts. An electron traps itself beside it by 0.52 eV, and in the perfect crystal by 0.43 eV, so the defect hardly binds it, and the energy and levels at a charge of 0 aren't counted. The hybrid ran only on its structures, so a level beside a charge of 0 isn't settled here either.", "As the Fermi level rises through the gap, the defect's charge seems to go from +1 to 0. (+1/0) isn't settled, and came out 2.00 eV above the valence-band top and 0.61 eV below the conduction-band bottom. No negative state was found to be stable in the gap (but no starting structure put a second electron into the first one's distortion).", "Counting from the valence-band top, the study from r²SCAN's energies, in the same gap, has (+1/0) at 2.09 eV. That study's energy at a charge of 0 isn't plain r²SCAN's, whose self-interaction tends to spread a carrier. The trapped electron's energy is taken from its orbital, as calculated in the same structure without that carrier. Not all of that study's levels are settled.", "At a charge of +1, it has 1 Zr at 2.15 Å and 1 Bi at 2.43 Å, where O had 1 Zr at 2.07 Å and 2 Bi at 2.24 to 2.34 Å (of which 1 Bi is now 2.75 Å away). At a charge of 0, with one unpaired electron and 74% of the atoms' spin on one Pd, it has 1 Zr at 2.14 Å and 1 Bi at 2.45 Å, where O had 1 Zr at 2.07 Å and 2 Bi at 2.24 to 2.34 Å (of which 1 Bi is now 2.83 Å away), and lies 0.3 Å off the site.", "With self-interaction taken out, the study in r²SCAN traps an electron 0.52 eV from the conduction-band bottom, at a charge of 0. Methods can differ by half an eV or more on such a carrier, even on one structure.", "At a charge of −1 the extra electrons spread widely from each of the search's usual starting structures that settled in PBEsol, whose conduction band lies too low. So four distorted starting structures were relaxed again at a k-point where that band lies 0.31 eV higher. The lowest structure that kept those electrons localised gave no such state back at the usual k-point, with its atoms held. A DX centre isn't ruled out."], "on_the_method": {"known_error": "Twenty donors' levels were 0.13 eV from measured ones on average, but the eight deeper than 0.1 eV were 0.3 off and the worst 1.2."}}, "run_times": {"this_property": ["Our DFT code, r²SCAN single point (10 atoms, 72 k-points): 8 s on 4 vCPUs (Intel Xeon).", "Our DFT code, HSE06 single point with band energies (10 atoms, 135 k-points, bands at 6 k-points): 1.9 min on 16 vCPUs (AMD EPYC).", "Our DFT code, r²SCAN single point with band energies (10 atoms, 135 k-points, bands at 4 k-points): 17 s on 4 vCPUs (Intel Xeon).", "Our DFT code, r²SCAN DFPT Γ-point phonons, permittivity and Born charges with their ground state (10 atoms, 120 k-points, further k-points of its own for the field's response): 79 s on 16 vCPUs (AMD EPYC).", "Our DFT code, r²SCAN DFPT Γ-point phonons with their ground state (10 atoms, 480 k-points): 2.1 min on 16 vCPUs (Intel Xeon).", "pydefect, finite-size charge corrections, 20 runs: 2 to 4 s each on 4 vCPUs (AMD EPYC), summing to 55 s.", "Its runs, timed or not, include those on the perfect crystal, and the semilocal search for the defect's structures."]}}